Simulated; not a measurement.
{"formula": "Co6Ga5Al", "space_group": "Cmmm", "property": "relaxed structure and formation energy", "method": {"name": "r²SCAN", "program": "dft", "known_error": "On magnetic metals in our tests, it missed measured formation enthalpies by 0.08 eV per atom and volumes by 2% on average. Its competing phases and elements may have used one too. Put on one zero, their energies agreed within 0.13 meV per atom in nine of ten, but about one magnetic run in fifty ended in another state."}, "notes": ["A learned potential took the relaxation's first steps, and DFT finished it. No distortion of lower symmetry was looked for, except any that an order of spins or orbitals brings, so the crystal may be unstable against one.", "The hull is built from a list of measured and predicted phases of these elements, in the same method. Most of those were relaxed by a learned potential and then loosely by DFT, which in a few left the potential's cell as it was.", "In our tests the cohesive energies of 22 transition metals missed by 0.4 eV per atom on average, and a compound carries its elements' errors in proportion.", "The states at the Fermi level are averaged over about 0.1 eV.", "A label such as Co1 counts that element's sites, in the structure's order.", "The formation energy is relative to ferromagnetic fcc Co (lower in r²SCAN than its usual form), α-Ga and fcc Al.", "Our list of phases has no other structure of this formula, so none was compared.", "r²SCAN puts the magnetic metals Cr, Fe and Co too low in energy beside many of their compounds, so one that has been made can seem unstable, most of all where that element is among its competing phases. In our tests, the formation energies of CoSb, Co₂P, Zr₂Co, HfCo₂, FeGe, FeSi and Cr₃Si lay about 0.1 to 0.2 eV per atom above measured ones, but those of Pt's alloys with Cr or Fe (CrPt₃, FePt, FePt₃ and Fe₃Pt) lay about as far below.", "r²SCAN can give a metal moments that are too large, or that the real one lacks, and can choose the wrong order."], "values": {"formation_energy_eV_per_atom": -0.248, "energy_above_hull_meV_per_atom": 0, "cohesive_energy_eV_per_atom": 4.09, "band_gap_eV": 0.0, "states_at_fermi_level_per_eV_per_atom": 0.31, "unenhanced_sommerfeld_coefficient_mJ_per_K2_per_mol_of_atoms": 0.73, "density_g_per_cm3": 8.71, "volume_Å3_per_atom": 11.59, "magnetic_order": "antiferromagnetic", "kind_of_order_is_decided_in_this_method": true, "net_moment_μB_per_formula_unit": 0.0, "dimensions_of_bonding": 3, "is_polar": false, "nearest_neighbours_Å": {"Co–Ga": 2.46, "Co–Al": 2.47}, "neighbours": {"Co1": "6 Ga (4 at 2.46 and 2 at 2.47 Å), 2 Al at 2.48 Å and 6 Co (1 at 2.78, 1 at 2.82 and 4 at 2.88 Å)", "Co2": "7 Ga (6 at 2.47 and 1 at 2.48 Å), 1 Al at 2.47 Å and 6 Co (2 at 2.80, 2 at 2.87 and 2 at 2.88 Å)", "Ga1": "8 Co at 2.47 Å, 2 Al at 2.80 Å and 4 Ga at 2.88 Å", "Ga2": "8 Co (2 at 2.46 and 6 at 2.47 Å) and 6 Ga (2 at 2.80 and 4 at 2.88 Å)", "Ga3": "8 Co (2 at 2.46, 4 at 2.47 and 2 at 2.48 Å), 4 Ga (2 at 2.80 and 2 at 2.91 Å) and 2 Al at 2.86 Å", "Al": "8 Co (4 at 2.47 and 4 at 2.48 Å) and 6 Ga (2 at 2.80 and 4 at 2.86 Å)"}, "lowest_mixture_of_other_formulas": [{"formula": "Co4Ga3Al", "space_group": "P4/mmm", "share_of_atoms": 0.667, "formation_energy_eV_per_atom": -0.278, "structure_is_from": "Alexandria"}, {"formula": "CoGa", "space_group": "Pm-3m", "share_of_atoms": 0.333, "formation_energy_eV_per_atom": -0.189, "structure_is_from": "the Materials Project"}], "energy_above_that_mixture_meV_per_atom": 0}, "structure": {"cell": {"a": 4.069, "b": 12.202, "c": 5.602}, "sites": [["Co", "4k", 0, 0, 0.2484], ["Co", "8n", 0, 0.333, 0.2501], ["Ga", "2b", 0.5, 0, 0], ["Ga", "4i", 0, 0.1666, 0], ["Ga", "4j", 0, 0.1648, 0.5], ["Al", "2c", 0.5, 0, 0.5]], "relaxed_in": "r²SCAN", "before_relaxation": {"source": "a calculated one from the Alexandria database", "space_group": "Cmmm", "cell": {"a": 4.065, "b": 12.197, "c": 5.752}, "sites": [["Co", "4k", 0, 0, 0.2492], ["Co", "8n", 0, 0.3331, 0.2507], ["Ga", "2b", 0.5, 0, 0], ["Ga", "4i", 0, 0.1666, 0], ["Ga", "4j", 0, 0.1648, 0.5], ["Al", "2c", 0.5, 0, 0.5]]}}, "notes_on_the_results": {"notes": ["The relaxed crystal is itself among the listed phases, one from Alexandria."]}, "run_times": {"relaxation_and_ground_state": ["The learned potential PET-OMat, first guess at the structure, which DFT may not use (12 atoms): 11 s on 4 vCPUs (AMD EPYC).", "r²SCAN single point (12 atoms, 72 k-points, spin-polarised): 5.0 min on 4 vCPUs (AMD EPYC).", "r²SCAN single point, 14 runs (spin-polarised, light settings): from 35 s to 4.0 min (both of those: 12 atoms, 320 k-points) on 16 vCPUs (AMD EPYC), summing to 17 min.", "r²SCAN single point (24 atoms, 160 k-points, spin-polarised, light settings): 3.5 min on 32 vCPUs (AMD EPYC).", "r²SCAN relaxation, 10 runs (spin-polarised): from 20 s (12 atoms, 270 k-points, 6 steps) to 1.9 min (24 atoms, 400 k-points, 4 steps) on 16 vCPUs (AMD EPYC), summing to 9.0 min.", "r²SCAN single point (12 atoms, 320 k-points, light settings): 11 s on 4 vCPUs (AMD EPYC).", "r²SCAN single point, 34 runs (spin-polarised): from 8 s (12 atoms, 320 k-points, light settings) to 44 s (24 atoms, 400 k-points) on 16 vCPUs, summing to 10 min.", "r²SCAN relaxation, 2 runs (12 atoms, 320 k-points, spin-polarised): 5.6 min (8 steps) and 11 min (9 steps) on 16 vCPUs (AMD EPYC).", "r²SCAN single point with band energies (12 atoms, 800 k-points, bands at 261 k-points, spin-polarised): 53 s on 16 vCPUs (AMD EPYC).", "Together these used 16 vCPU-hours."]}}